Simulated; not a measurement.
{"formula": "La2Ir", "space_group": "Pnma", "property": "Bader charges", "method": {"name": "r²SCAN, with Bader's analysis of the density", "program": "our DFT code", "known_error": "In our tests on over 100 crystals, our DFT code's and VASP's mean charges of an element differed by 0.01 e in the median, and by about 0.3 e at most, in perchlorates, where our DFT code's match a calculation with all the electrons."}, "notes": ["A Bader charge is not an oxidation state: in a salt it's usually smaller, and in an alloy it also counts how the atoms share the space.", "Our own script averages the atoms' charges, and gives any maximum of the density on a bond between two like atoms of a non-metal or metalloid to those atoms.", "Electrons between the atoms, as in an electride, count as an atom's unless the density has a maximum there.", "The values leave out spin–orbit coupling."], "values": {"mean_charges_e": {"La": 1.13, "Ir": -2.27}, "mean_basin_volumes_Å3": {"La": 24.9, "Ir": 35.2}}, "structure": {"cell": {"a": 7.321, "b": 5.233, "c": 8.87}, "sites": [["La", "4c", -0.004, 0.25, 0.1591], ["La", "4c", 0.3724, 0.25, 0.8956], ["Ir", "4c", 0.2529, 0.25, 0.561]], "relaxed_in": "r²SCAN", "starting_structure": "a calculated one from the Alexandria database"}, "ground_state": {"method": "r²SCAN", "program": "our DFT code", "energy_above_hull_meV_per_atom": 5, "magnetic_order": "none"}, "notes_on_the_results": {"notes": ["The remaining notes are on the crystal's structure and ground state.", "The crystal lies 5 meV per atom above another structure of this formula, one from Alexandria in space group Pnma too but with its atoms arranged differently."]}, "run_times": {"this_property": ["Our DFT code, r²SCAN single point with Bader charges (12 atoms, 280 k-points): 19 s on 16 vCPUs (Intel Xeon)."]}}